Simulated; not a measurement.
{"formula": "RbBiPo2", "space_group": "R-3m", "property": "band gap", "method": {"name": "HSE06, without phonons or spin–orbit coupling, but for the values that name the coupling", "program": "dft", "known_error": "In our tests on 56 compounds of Tl, Pb or Bi, HSE06 without spin–orbit coupling missed the measured gap by 0.5 eV on average, and was usually too wide."}, "notes": ["HSE06's band edges were sought on its k-mesh, at points where the ground state's bands lie at or near their edges, and where its own levels pointed to a narrower gap. So a place that symmetry doesn't fix is usually taken from those bands, and is only rough.", "The change that spin–orbit coupling makes to the gap is from HSE06 made self-consistent with it.", "In our tests on 16 gaps under 4 eV, HSE06 with the coupling was 0.2 eV narrower than measured on average, and it can be 1 eV narrower in an ionic crystal.", "Coordinates of k are in the reciprocal axes of the conventional cell.", "The remaining notes are on the crystal's structure and ground state.", "Nearly all the compounds of Po from which the hull is built are copies of like elements' compounds, so a missing competing phase is likelier than usual."], "caution": "Some of these results are doubtful; see the notes after them.", "values": {"band_gap_eV": 0.88, "gap_type": "indirect", "valence_top_at": "near k = (0.09, 0.09, 0)", "conduction_bottom_at": "zone-boundary point k = (0, 0, 1.5)", "least_direct_gap_eV": 1.01, "least_direct_gap_at": "zone-boundary point k = (0, 0, 1.5)", "band_gap_with_spin_orbit_eV": 0.0}, "structure": {"cell": {"a": 4.66, "c": 26.093}, "sites": [["Rb", "3a", 0, 0, 0], ["Bi", "3b", 0, 0, 0.5], ["Po", "6c", 0, 0, 0.2355]], "relaxed_in": "r²SCAN+rVV10", "starting_structure": "a guess, made by putting other elements into another crystal's structure, with its cell estimated from like compounds, by learned potentials and a fit to DFT's volumes"}, "ground_state": {"method": "r²SCAN+rVV10", "program": "dft", "energy_above_hull_meV_per_atom": 0, "band_gap_eV": 0.74, "band_gap_with_spin_orbit_eV": 0.0, "magnetic_order": "none"}, "notes_on_the_results": {"notes": ["With the coupling, any gap is under 0.05 eV.", "The remaining notes are on the crystal's structure and ground state.", "Spin–orbit coupling takes the ground state's density of states at the Fermi level from 0.00 to 0.10 per eV per atom."]}, "run_times": {"this_property": ["HSE06 single point with band energies (4 atoms, 100 k-points, bands at 4 k-points): 13 s on 16 vCPUs (AMD EPYC).", "HSE06+SOC single point with band energies (4 atoms, 100 k-points, bands at 3 k-points): 5.8 min on 16 vCPUs (Intel Xeon).", "Together these used 95 vCPU-minutes."]}}